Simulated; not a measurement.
{"material": "amorphous SiO₂/largely crystalline HfO₂ with an oxide layer of 50% Al and 50% Ce, at 10.9×10¹⁴ cations/cm²", "family": "thinner and thicker dipole layers between amorphous silica and largely crystalline hafnia", "design": {"dopant": "Al", "codopant": "Ce", "share": 50, "cations": 12}, "added_cations_1e14_per_cm2": {"Al": 5.44, "Ce": 5.44}, "method": "Learned potentials made this structure. NEP89 quenched the two films, and PET-MAD relaxed them, and then, with every mass set to 25 u, melted the middle of the stack at 5000 K, held it at 3200 K for 4.5 ps, cooled it to 1400 K in 9 ps and then to 100 K, and relaxed it. r²SCAN at 500 eV (PAW, Γ point, dipole correction) then relaxed it for up to 12 steps, towards 0.12 eV/Å. Atoms tagged 0 stayed where the potentials put them, and those tagged 2 moved as one body. The undoped stacks' and crystalline oxides' values were calculated beforehand in the DFT code, with the same PAW files. A threshold shift is the vacuum step of a blank, which is the same stack with a layer of HfO₂, less this stack's. The blank's layer has as many cations as this one. What HSE06 adds to the blank is taken from a blank with eight. No cell was tested for whether bonds still join the silica to the hafnia.", "check_against_measurements": "At this dose the method failed its check. With La, Al and Y, mean shifts from the blank were 0.37 V off, where predicting no shift gives 0.29, though the three came out in the measured order. From the stack with no layer, which wasn't the check's zero, they were 0.20 V off. The measured values were interpolated or scaled from other doses, and the other elements and quantities are unchecked at this one. Measured with Al alone, in other stacks: +40 mV for each 10¹⁴/cm² (Suarez-Segovia et al., IEEE Electron Device Letters), and +0.12 V for 0.56 nm of its oxide (Zheng et al., IEEE Transactions on Electron Devices, 2022). No measured shift was compared for Ce.", "limits": "There is no silicon channel, gate metal or fixed charge, and the layer was put at the interface by hand. The potentials have no explicit long-range electrostatics. PET-MAD's energies favour large dipoles more than r²SCAN's do, so it probably exaggerates differences between layers. The slab's free faces can set its gap. The melt's height is fixed by an assumed volume for each oxide, which the added thickness mostly repeats.", "note": "This is one small glass. Its step scatters from glass to glass by 0.6 to 1.2 V, depending on the layer, so only the mean of many is a prediction. A state's shares are as the DFT code divides it among the atoms, and another division would give other shares.", "zero_of_the_shifts": "The blank only adds HfO₂ to HfO₂, which should shift nothing, yet its vacuum step lies 0.41 ± 0.05 V from that of the stack with no layer, for an unknown cause. So the zero of these shifts is unsure by about that much, and those from the blank were mostly more negative than the measured ones.", "threshold_shift_of_all_cells_V": {"mean": -0.475, "standard_error": 0.065, "cells": 122, "mean_from_the_stack_with_no_layer": -0.058}, "r2SCAN": {"vacuum_step_hafnia_less_silica_eV": -1.752, "slab_gap_eV": 1.013, "highest_filled_state_shares": {"O": 0.9, "Si": 0.01, "Hf": 0.01, "Ce": 0.07, "Al": 0.01}, "lowest_empty_state_shares": {"O": 0.03, "Si": 0.0, "Hf": 0.0, "Ce": 0.97, "Al": 0.0}, "threshold_shift_V": 0.315, "largest_force_left_eV_per_angstrom": 0.402, "dopants": {"Al": {"effective_coordination_number": 4.07, "oxygen_bond_angstrom": 1.788, "share_of_its_oxygens_on_Si": 0.43, "share_of_its_oxygens_on_Hf": 0.48}, "Ce": {"effective_coordination_number": 4.5, "oxygen_bond_angstrom": 2.217, "share_of_its_oxygens_on_Si": 0.32, "share_of_its_oxygens_on_Hf": 0.52}}, "Si_O_Si_bridges": 39, "oxygens_on_one_Si": 18, "O_O_bonds": 0}, "structure_from_the_learned_potentials": {"cell_angstrom": [10.5, 10.5, 30.0], "elements": "O O O O Si O Si O O O O O Si O O Si Si Si O Si Si O O O Si O Si O O Si O O O Si O O O O O Si Si O O Si O O O O O Si Si O O O O O O Si Si O Si O O O Si Si O O Si O O Si O Hf Hf O O O O O O O O O O O O Hf O O Hf Hf O O O Hf Hf O O Hf O Hf Hf O Hf Hf Hf Hf O O Hf O Hf O O O O O O O O O O Hf O O O O Hf Hf Hf Hf O O O O Hf O Hf O O Hf O O Ce O Al O O O O Ce O Al Al O O Ce O Al O O O O Al O O Ce Al Ce O O O Ce O O O", "tags": "010011110010000101000110111100010010000011101100100010111111000110101101212112222211122112221222111211121121112222121111211121222112122222212111111111111111111111111111111111111", "positions_angstrom": [[7.958, 3.794, 7.512], [6.351, 9.01, 9.955], [5.118, 6.359, 5.212], [9.864, 5.05, 5.962], [3.106, 9.251, 9.495], [0.66, 3.15, 9.606], [3.436, 4.228, 10.821], [6.928, 10.372, 12.304], [9.252, 0.925, 7.664], [0.346, 1.408, 5.531], [4.41, 3.088, 11.377], [6.62, 9.999, 7.526], [1.799, 3.466, 8.475], [5.679, 4.941, 7.301], [5.818, 0.955, 5.353], [9.642, 3.078, 13.536], [1.825, 1.175, 6.208], [6.759, 10.414, 10.71], [1.164, 7.209, 6.419], [4.845, 2.131, 5.904], [5.746, 4.946, 5.668], [6.346, 3.599, 9.612], [3.205, 6.687, 18.205], [1.703, 10.051, 6.214], [0.993, 0.173, 11.112], [4.796, 7.624, 12.702], [5.865, 2.611, 10.85], [6.912, 2.749, 12.071], [5.318, 7.782, 7.542], [0.31, 5.913, 6.993], [3.46, 8.271, 5.867], [1.998, 4.191, 11.581], [8.858, 8.914, 8.693], [5.643, 9.071, 8.475], [3.723, 7.944, 10.212], [2.117, 8.838, 8.293], [7.311, 4.863, 5.204], [4.976, 3.59, 5.152], [1.847, 2.175, 7.496], [2.095, 8.552, 6.694], [9.289, 7.447, 9.281], [8.607, 4.028, 14.307], [8.1, 0.515, 10.022], [9.296, 1.217, 6.034], [9.929, 3.5, 11.982], [3.171, 3.882, 9.235], [4.357, 10.012, 8.793], [9.771, 6.56, 8.019], [8.052, 6.656, 9.995], [6.4, 3.652, 7.985], [5.002, 7.804, 5.942], [8.697, 2.614, 5.458], [10.48, 7.674, 10.352], [8.28, 0.032, 5.485], [0.101, 0.157, 9.771], [0.859, 5.803, 14.704], [4.2, 5.622, 11.122], [9.202, 10.479, 8.984], [7.655, 9.695, 16.728], [2.282, 7.101, 12.262], [6.719, 10.214, 5.889], [3.318, 1.574, 5.63], [5.481, 2.404, 7.414], [0.441, 9.849, 12.391], [0.16, 7.0, 15.536], [8.514, 4.124, 6.016], [2.442, 10.153, 10.629], [6.064, 8.851, 5.264], [0.802, 3.144, 11.214], [8.413, 2.636, 17.225], [1.253, 4.799, 7.726], [3.736, 7.126, 11.608], [6.298, 2.395, 23.024], [6.438, 8.771, 19.821], [7.763, 2.392, 24.417], [2.817, 3.969, 20.12], [10.199, 4.188, 21.156], [1.045, 5.895, 23.027], [1.045, 9.399, 23.024], [1.048, 2.398, 23.034], [9.021, 9.408, 22.826], [3.809, 7.649, 24.783], [4.689, 9.505, 19.12], [3.282, 1.673, 18.164], [2.327, 0.623, 14.832], [6.615, 4.14, 24.846], [3.772, 9.409, 22.828], [1.545, 0.583, 18.509], [0.315, 9.488, 19.25], [3.807, 4.147, 24.794], [5.185, 7.643, 23.318], [7.768, 5.892, 24.416], [5.883, 2.902, 16.671], [1.37, 7.648, 24.836], [9.023, 2.396, 22.835], [5.179, 0.645, 23.316], [9.273, 5.976, 20.674], [5.15, 7.898, 21.139], [9.372, 5.944, 12.451], [10.429, 0.648, 23.319], [4.629, 7.052, 15.796], [8.09, 6.822, 17.886], [9.41, 9.412, 20.671], [6.62, 7.643, 24.842], [3.508, 9.389, 20.768], [6.977, 3.67, 18.394], [7.768, 9.397, 24.413], [3.853, 2.275, 20.116], [7.568, 10.42, 20.447], [5.124, 4.684, 18.524], [2.517, 5.895, 24.413], [6.295, 9.394, 23.028], [2.516, 2.396, 24.421], [9.055, 4.147, 24.79], [10.083, 0.785, 21.225], [1.363, 0.645, 24.845], [9.116, 6.503, 15.997], [6.528, 5.777, 14.379], [9.985, 6.646, 18.859], [8.23, 2.787, 19.993], [9.054, 0.644, 24.791], [2.485, 7.759, 20.454], [5.216, 3.894, 21.19], [1.311, 7.701, 18.715], [6.612, 0.645, 24.842], [6.381, 1.426, 14.669], [3.805, 0.648, 24.79], [1.367, 4.149, 24.848], [10.432, 7.648, 23.314], [6.846, 1.753, 20.927], [6.021, 7.716, 14.272], [10.431, 4.144, 23.322], [8.219, 8.942, 18.096], [9.022, 5.898, 22.83], [9.059, 7.649, 24.783], [3.775, 5.893, 22.83], [2.516, 9.4, 24.411], [3.772, 2.4, 22.836], [5.18, 4.141, 23.321], [0.38, 4.052, 16.829], [6.296, 5.891, 23.031], [4.247, 8.295, 17.425], [0.975, 7.443, 16.811], [7.095, 8.443, 15.859], [7.457, 5.908, 11.875], [7.842, 5.342, 19.34], [7.32, 1.634, 16.18], [8.625, 0.2, 15.896], [0.526, 1.12, 16.834], [1.235, 1.664, 11.691], [7.478, 7.675, 12.886], [4.024, 5.632, 20.244], [4.392, 9.693, 15.959], [1.293, 4.191, 15.376], [10.204, 2.621, 17.434], [5.057, 0.704, 21.245], [9.009, 1.57, 13.553], [0.408, 0.32, 14.677], [5.812, 2.201, 19.323], [9.914, 2.5, 20.589], [7.196, 5.205, 16.876], [6.075, 7.457, 18.314], [10.367, 7.652, 21.249], [5.671, 1.086, 10.386], [7.98, 5.281, 15.281], [0.558, 2.919, 14.321], [3.063, 3.888, 15.608], [4.292, 1.198, 16.032], [7.259, 1.364, 13.158], [0.262, 7.527, 12.451], [0.27, 2.196, 19.084], [2.528, 0.649, 20.412], [8.013, 7.719, 20.466], [4.653, 4.977, 16.405], [2.461, 9.302, 17.973], [0.014, 8.336, 14.599], [6.53, 0.305, 17.17]]}, "structure_after_r2SCAN": {"cell_angstrom": [10.5, 10.5, 30.0], "elements": "O O O O Si O Si O O O O O Si O O Si Si Si O Si Si O O O Si O Si O O Si O O O Si O O O O O Si Si O O Si O O O O O Si Si O O O O O O Si Si O Si O O O Si Si O O Si O O Si O Hf Hf O O O O O O O O O O O O Hf O O Hf Hf O O O Hf Hf O O Hf O Hf Hf O Hf Hf Hf Hf O O Hf O Hf O O O O O O O O O O Hf O O O O Hf Hf Hf Hf O O O O Hf O Hf O O Hf O O Ce O Al O O O O Ce O Al Al O O Ce O Al O O O O Al O O Ce Al Ce O O O Ce O O O", "tags": "010011110010000101000110111100010010000011101100100010111111000110101101212112222211122112221222111211121121112222121111211121222112122222212111111111111111111111111111111111111", "positions_angstrom": [[7.958, 3.794, 7.512], [6.355, 9.01, 9.948], [5.118, 6.359, 5.212], [9.864, 5.05, 5.962], [3.117, 9.229, 9.488], [0.678, 3.137, 9.62], [3.459, 4.165, 10.814], [6.895, 10.366, 12.23], [9.252, 0.925, 7.664], [0.346, 1.408, 5.531], [4.458, 3.071, 11.414], [6.62, 9.999, 7.526], [1.799, 3.466, 8.475], [5.679, 4.941, 7.301], [5.818, 0.955, 5.353], [9.661, 3.005, 13.514], [1.825, 1.175, 6.208], [6.761, 10.44, 10.647], [1.164, 7.209, 6.419], [4.845, 2.131, 5.904], [5.746, 4.946, 5.668], [6.335, 3.632, 9.609], [3.305, 6.59, 18.205], [1.703, 10.051, 6.214], [0.994, 0.1, 11.104], [4.864, 7.505, 12.646], [5.903, 2.616, 10.826], [6.943, 2.7, 12.046], [5.318, 7.782, 7.542], [0.31, 5.913, 6.993], [3.46, 8.271, 5.867], [2.044, 4.107, 11.61], [8.858, 8.914, 8.693], [5.643, 9.071, 8.475], [3.75, 7.922, 10.199], [2.117, 8.838, 8.293], [7.311, 4.863, 5.204], [4.976, 3.59, 5.152], [1.847, 2.175, 7.496], [2.095, 8.552, 6.694], [9.263, 7.441, 9.264], [8.635, 3.874, 14.368], [8.134, 0.52, 10.016], [9.296, 1.217, 6.034], [9.985, 3.534, 12.006], [3.184, 3.831, 9.238], [4.357, 10.012, 8.793], [9.771, 6.56, 8.019], [7.988, 6.716, 9.954], [6.4, 3.652, 7.985], [5.002, 7.804, 5.942], [8.697, 2.614, 5.458], [10.443, 7.612, 10.36], [8.28, 0.032, 5.485], [0.126, 0.096, 9.756], [0.874, 5.634, 14.532], [4.19, 5.586, 11.067], [9.218, 10.471, 8.969], [7.809, 9.527, 16.672], [2.3, 7.083, 12.261], [6.719, 10.214, 5.889], [3.318, 1.574, 5.63], [5.481, 2.404, 7.414], [0.459, 9.75, 12.389], [0.269, 6.821, 15.46], [8.514, 4.124, 6.016], [2.458, 10.102, 10.653], [6.064, 8.851, 5.264], [0.822, 3.096, 11.222], [8.482, 2.475, 17.086], [1.253, 4.799, 7.726], [3.733, 7.078, 11.58], [6.3, 2.197, 22.875], [6.413, 8.645, 19.816], [7.765, 2.194, 24.268], [2.894, 3.796, 19.91], [10.235, 3.993, 20.998], [1.047, 5.697, 22.878], [1.047, 9.202, 22.875], [1.05, 2.2, 22.885], [9.023, 9.21, 22.677], [3.811, 7.451, 24.634], [4.667, 9.344, 19.018], [3.344, 1.486, 17.941], [2.522, 0.526, 14.855], [6.617, 3.943, 24.697], [3.774, 9.211, 22.678], [1.604, 0.42, 18.308], [0.434, 9.346, 19.101], [3.809, 3.949, 24.645], [5.187, 7.445, 23.168], [7.77, 5.694, 24.267], [5.964, 2.738, 16.536], [1.372, 7.45, 24.687], [9.025, 2.198, 22.686], [5.181, 0.447, 23.167], [9.321, 5.797, 20.519], [5.121, 7.694, 21.024], [9.091, 6.014, 12.594], [10.431, 0.45, 23.17], [4.625, 6.819, 15.783], [8.122, 6.743, 17.772], [9.429, 9.243, 20.451], [6.622, 7.445, 24.693], [3.474, 9.255, 20.657], [7.056, 3.537, 18.255], [7.77, 9.199, 24.264], [3.91, 2.098, 19.892], [7.583, 10.279, 20.339], [5.217, 4.558, 18.36], [2.519, 5.697, 24.264], [6.297, 9.196, 22.878], [2.518, 2.198, 24.272], [9.057, 3.949, 24.641], [10.114, 0.592, 21.059], [1.366, 0.447, 24.696], [9.234, 6.38, 15.917], [6.531, 5.813, 14.301], [10.048, 6.531, 18.732], [8.267, 2.616, 19.849], [9.056, 0.447, 24.642], [2.462, 7.639, 20.342], [5.284, 3.64, 21.029], [1.364, 7.555, 18.578], [6.614, 0.447, 24.693], [6.411, 1.268, 14.579], [3.808, 0.45, 24.641], [1.369, 3.951, 24.699], [10.434, 7.45, 23.165], [6.846, 1.633, 20.784], [5.882, 7.804, 14.411], [10.433, 3.947, 23.173], [8.458, 8.86, 18.032], [9.024, 5.7, 22.681], [9.062, 7.451, 24.634], [3.777, 5.695, 22.681], [2.518, 9.202, 24.262], [3.774, 2.202, 22.686], [5.182, 3.944, 23.172], [0.534, 3.901, 16.752], [6.298, 5.693, 22.882], [4.304, 8.129, 17.324], [1.193, 7.099, 16.692], [7.308, 8.17, 15.919], [7.163, 6.269, 11.852], [7.906, 5.192, 19.192], [7.351, 1.474, 16.094], [8.691, 0.033, 15.732], [0.541, 0.968, 16.639], [1.192, 1.595, 11.7], [7.358, 7.909, 13.016], [4.11, 5.461, 20.067], [4.726, 9.316, 15.591], [1.372, 4.046, 15.262], [10.264, 2.489, 17.281], [5.077, 0.514, 21.081], [9.054, 1.48, 13.453], [0.379, 0.172, 14.546], [5.867, 2.035, 19.138], [9.949, 2.304, 20.424], [7.264, 5.099, 16.731], [6.14, 7.414, 18.232], [10.352, 7.495, 21.104], [5.693, 1.114, 10.288], [8.025, 5.291, 15.105], [0.582, 2.75, 14.279], [3.14, 3.746, 15.41], [4.316, 0.924, 15.779], [7.306, 1.315, 13.078], [0.218, 7.321, 12.435], [0.305, 1.999, 18.914], [2.549, 0.512, 20.21], [8.014, 7.546, 20.272], [4.821, 4.714, 16.163], [2.514, 9.171, 17.667], [0.156, 8.226, 14.606], [6.63, 0.098, 17.059]]}, "run_times": ["melt and quench of 2 cells with the learned potential PET-MAD, 64 runs (177 atoms): 2,208 to 4,843 s each on 4 vCPUs (AMD EPYC, Intel Xeon).", "r²SCAN relaxation, 127 runs (177 atoms): 506 to 12,526 s each on 16 vCPUs (AMD EPYC, Intel Xeon).", "HSE06 single point, 4 runs (177 atoms): 598 to 713 s each on 16 vCPUs (AMD EPYC).", "r²SCAN relaxation, with no result as it passed its time limit: 21,604 s on 16 vCPUs (AMD EPYC)."]}